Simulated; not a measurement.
{"formula": "Cu2ZnGeTe4", "space_group": "I-4", "property": "surface energy and work function", "of": {"face": "(0 0 1)", "terminations": ["CuGe, with 2 Te at 1.51 Å beneath it as cut", "2 Te, with CuZn at 1.47 Å beneath it as cut"]}, "method": {"name": "r²SCAN+rVV10 on a slab", "program": "dft", "known_error": "In our r²SCAN tests, work functions were 0.2 eV too low on average and up to 0.7 (37 faces of 16 crystals), and five elements' mean surface energies within 21% of measurement; compounds' are untested."}, "notes": ["The surface stress is rough: in our test on one face of a metal, it went from 0.8 to 1.9 N/m with the mesh and the thickness.", "The cut breaks 5.6 Cu–Te (2.57 Å) and 5.6 Ge–Te (2.64 Å) bonds per nm², for the two new faces together.", "The slab's two sides differ, so its energy and stress are their means, and any pair of numbers is in the order of the terminations.", "The slab is bare and stoichiometric. A learned potential (PET-OMat) chose its cut and starting positions, from which r²SCAN+rVV10 relaxed it, with its middle held. A reconstruction may have been missed, and no other thickness was tried.", "The values leave out spin–orbit coupling.", "The remaining notes are on the crystal's structure and ground state.", "r²SCAN+rVV10 puts Cu's and Ag's filled d levels too high, so such a compound's gap is typically 0.6 to 1.1 eV too narrow, and can close."], "caution": "Some of these results are doubtful; see the notes after them.", "structure": {"cell": {"a": 5.992, "c": 11.922}, "sites": [["Cu", "2a", 0, 0, 0], ["Cu", "2c", 0, 0.5, 0.25], ["Zn", "2b", 0, 0, 0.5], ["Ge", "2d", 0, 0.5, 0.75], ["Te", "8g", 0.239, 0.2491, 0.1236]], "relaxed_in": "r²SCAN+rVV10", "starting_structure": "a calculated one from the Materials Project", "slab": {"atoms": 48, "thickness_A": 17.9, "surface_cell": {"a": 8.47, "b": 8.47, "gamma": 90.0}}}, "values": {"mean_surface_energy_J_per_m2": 0.72, "work_function_eV": [4.41, 5.48], "mean_tensile_surface_stress_averaged_over_directions_N_per_m": 0.8, "outer_atoms_move_out_from_slab_middle_A": [{"Cu": -1.87, "Ge": -0.4}, {"Te": 0.03}]}, "ground_state": {"method": "r²SCAN+rVV10", "program": "dft", "energy_above_hull_meV_per_atom": 11, "magnetic_order": "none"}, "notes_on_the_results": {"notes": ["Relaxing forms new Cu–Ge bonds of 2.40 Å, and doubles the face's cell.", "It moves Cu atoms by up to 2.2 Å, so the values are of a face that has rearranged, and may no longer end as it was cut.", "Another cut of this face gives 0.69 J/m², as the mean of its two sides.", "Another cut of this face gives 0.75 J/m², as the mean of its two sides."]}, "run_times": {"this_property": ["The learned potential PET-OMat, first guess at the structure, which DFT may not use (8 atoms): 7 s on 4 vCPUs (Intel Xeon).", "The learned potential PET-OMat, screening and relaxations of candidate slabs, 3 runs (at most 112 atoms): from 49 s (1 face) to 3.2 min (14 faces) on 16 vCPUs, summing to 5.4 min.", "r²SCAN+rVV10 relaxation in a fixed cell, 6 runs (cell with vacuum): from 4.7 min (24 atoms, 35 k-points, 4 steps) to 50 min (48 atoms, 20 k-points, 5 steps) on 16 vCPUs (AMD EPYC), summing to 2.6 h.", "r²SCAN+rVV10 single point, 11 runs: from 56 s (8 atoms, 1,064 k-points) to 17 min (48 atoms, 50 k-points, cell with vacuum) on 16 vCPUs, summing to 65 min.", "r²SCAN+rVV10 single point with band energies, 3 runs (cell with vacuum): from 3.4 min (24 atoms, 80 k-points, bands at 29 k-points) to 32 min (48 atoms, 50 k-points, bands at 22 k-points) on 16 vCPUs, summing to 64 min.", "Together these used 78 vCPU-hours.", "These runs were for 6 cuts of its faces together."]}}